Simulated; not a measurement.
{"formula": "K3OBr", "space_group": "P4/mbm", "property": "band gap", "method": {"name": "HSE06, without phonons or spin–orbit coupling, but for the values that name the coupling", "program": "dft", "known_error": "In our tests on 150 semiconductors to which it gave 1 to 4 eV, HSE06 missed the measured gap by 0.3 eV on average, and was up to about 1 eV too narrow in ionic ones."}, "structure": {"cell": {"a": 7.261, "c": 5.176}, "sites": [["K", "2a", 0, 0, 0], ["K", "4h", 0.2249, 0.7249, 0.5], ["O", "2b", 0, 0, 0.5], ["Br", "2d", 0, 0.5, 0]], "relaxed_in": "r²SCAN+rVV10", "starting_structure": "a calculated one from the Alexandria database"}, "values": {"band_gap_eV": 2.22, "gap_type": "direct", "valence_top_at": "Γ", "conduction_bottom_at": "Γ", "least_direct_gap_eV": 2.22, "band_gap_with_spin_orbit_eV": 2.21}, "ground_state": {"method": "r²SCAN+rVV10", "program": "dft", "energy_above_hull_meV_per_atom": 3, "band_gap_eV": 1.34, "magnetic_order": "none"}, "notes_on_the_results": {"notes": ["The gap with spin–orbit coupling is HSE06's, less the 0.01 eV that the coupling takes from the gap in r²SCAN on this structure."]}, "run_times": {"this_property": ["HSE06 single point with band energies (10 atoms, 54 k-points, bands at 3 k-points): 16 s on 16 vCPUs (Intel Xeon).", "r²SCAN single point, 2 runs (10 atoms): 11 s (48 k-points) and 17 s (175 k-points) on 4 vCPUs (Intel Xeon).", "r²SCAN single point with band energies, 2 runs (10 atoms, 48 k-points): 10 s (bands at 3 k-points) and 14 s (bands at 43 k-points) on 4 vCPUs (Intel Xeon).", "r²SCAN+SOC single point with band energies (10 atoms, 48 k-points, with a search for the band edges over many further k-points): 15 s on 16 vCPUs (Intel Xeon).", "Together these used 12 vCPU-minutes.", "Of these, the runs added for a study of the band edges with spin–orbit coupling (methods run: r²SCAN, r²SCAN+SOC) used 7.5 vCPU-minutes.", "A calculation may also rest on runs that weren't added for it."]}}